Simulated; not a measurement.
{"formula": "Hg2Sb3I", "space_group": "C2/c", "property": "Mössbauer parameters", "of": {"nucleus": "121Sb"}, "method": {"name": "r²SCAN+rVV10", "program": "dft", "known_error": "In our tests its isomer shifts missed 16 measured ones by 0.5 mm/s on average, and its quadrupole couplings missed 83 measured ones of various elements, three of them Sb's, by 10% in the median."}, "notes": ["The parameters are for atoms at rest. Velocities are for the γ ray of 37.13 keV. The coupling is eQVzz, for the ground level's tabulated quadrupole moment Q of −543 mb (Stone, IAEA, INDC(NDS)-0833, 2021). A site's number counts its element's sites in the structure's order.", "The isomer shift is against InSb, from the density at the nucleus by a straight line that is fitted to the measured shifts of 16 sites. In our tests that line put InSb itself at +0.47 mm/s, and not at zero. How well it ranks similar crystals hasn't been tested.", "Spin–orbit coupling is left out, which can move the gradients at and beside Hg, Sb and I. In our tests it moved some heavy elements' by next to nothing, and Bi's in Bi₂Se₃ by over half.", "Where the asymmetry is near 1, the signs and Vzz's axis say little.", "The remaining notes are on the crystal's structure and ground state.", "Without spin–orbit coupling, a narrow gap in r²SCAN+rVV10 of a compound of Sb, Te, Hg or Tl can be too wide as well as too narrow."], "caution": "Some of these results are doubtful; see the notes after them.", "values": {"sites": {"Sb1": {"isomer_shift_mm_per_s": -0.41, "quadrupole_coupling_mm_per_s": 6.07, "Vzz_1e21_V_per_m2": 13.8, "asymmetry": 1.0}, "Sb2": {"isomer_shift_mm_per_s": -2.18, "quadrupole_coupling_mm_per_s": 7.35, "Vzz_1e21_V_per_m2": -16.8, "asymmetry": 0.74, "Vzz_axis": "at 39° to its shortest bond (to Hg)"}}, "mean_isomer_shift_mm_per_s": -1.59}, "structure": {"cell": {"a": 8.589, "b": 10.295, "c": 8.973, "beta": 100.46}, "sites": [["Hg", "8f", 0.2243, 0.1316, 0.1523], ["Sb", "4e", 0, 0.2837, 0.25], ["Sb", "8f", 0.1473, 0.4402, 0.4949], ["I", "4e", 0, 0.8506, 0.25]], "relaxed_in": "r²SCAN+rVV10", "starting_structure": "a calculated one, made by putting other elements into a structure from the Materials Project or the Crystallography Open Database and relaxing it with the learned potential PET-OMat"}, "ground_state": {"method": "r²SCAN+rVV10", "program": "dft", "energy_above_hull_meV_per_atom": 0, "magnetic_order": "none"}, "notes_on_the_results": {"notes": ["At Sb1 the asymmetry is so near 1 that the quadrupole coupling and Vzz have no sign.", "By Löwdin's projections, Sb1's valence shell holds 1.73 s and 3.53 p electrons, of which the p orbital along the axis of Vzz holds 0.98 electrons, and the two across it 1.27 each on average; Sb2's valence shell holds 1.82 s and 3.38 p electrons, of which the p orbital along the axis of Vzz holds 1.33 electrons, and the two across it 1.02 each on average. These counts move charge from anions to cations, so they compare only between sites with like neighbours, and to about 0.03 electron. In our tests such counts followed large changes of a gradient, but not always those of about 10%. In a few test crystals an s electron was worth about −19 mm/s of shift, and a p electron +1."]}, "run_times": {"this_property": ["r²SCAN+rVV10 single point with electric field gradients (12 atoms, 120 k-points): 18 s on 16 vCPUs (Intel Xeon).", "r²SCAN+rVV10 single point (12 atoms, 120 k-points): 24 s on 16 vCPUs (Intel Xeon).", "Together these used 11 vCPU-minutes."]}}